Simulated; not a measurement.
{"step": "MoCl5* + SiI3* → MoCl4* + SiClI3*", "face": "tetragonal MoSi₂(112)", "about": "Part of a network of reactions for the thermal atomic layer deposition of MoSi2 on itself. The slab was cut from the crystal at rev-vdW-DF2's lattice (a = 3.215, c = 7.867 Å), and is 8.3 Å thick, with its lowest 57% of atoms held and Si outermost. In rev-vdW-DF2 it had the lowest surface energy of 19 endings of 9 low-index faces that aren't polar, each in its smallest cell, at chemical potentials midway between those of the film's equilibria with its two neighbouring solids. In rev-vdW-DF2's tests of this slab with Cl, CO and an adatom, a finer k-mesh than the energies' moved an energy of adsorption by up to 0.02 eV (1.8%), a wider cell (where the site was the same) by 0.03 eV (2.3%), and more held layers by 0.09 eV (7.4%), where the percentages are of those energies' mean size. Its outer atoms shift off their symmetric places, in patterns that lie within 0.02 eV a cell of one another. The film is taken to be this form of the crystal, though it may grow in another, or be amorphous.", "method": "Plane-wave PAW DFT in our DFT code. rev-vdW-DF2 made the structures and vibrations, from starts that learned potentials proposed, and r²SCAN+rVV10, optB88-vdW and RPBE are single points on those structures. optB88-vdW is close kin to rev-vdW-DF2, so their agreement shows little, and RPBE has no dispersion, so it binds large fragments too weakly. A star marks what is adsorbed. Each fragment is alone in its cell on a clean face, where a film that grows is crowded and rough. Energies are electronic, with no zero-point energy unless they say so. The slab is Mo32Si80, with its lowest 64 atoms held, in a cell of 1.65 nm² by 25 Å, with a dipole correction. Its k-mesh is 2×2 shifted for structures and 2×2 shifted for energies, which are extrapolated from a Gaussian smearing of 0.2 eV. Each energy had a search for lower electronic states. rev-vdW-DF2's also tested for a magnet, and the other methods have spin only where it found one. Wavenumbers are with the slab held still, so by the reduced mass the stretch of a bond to one of its atoms is too low, by up to about half where that atom is much the lighter. Reactants and products are each at their lowest found, and apart, from runs that aren't among those timed here. For a metal complex that any cycle doses, a whole silane, H2, O2, O3 and N2O, that is only among the forms in which it lands from the gas. Atoms count as bonded within 1.22 times the sum of their covalent radii plus 0.1 Å, and hollows of different stacking aren't told apart.", "search": "The learned potential PET-MAD began 36 scans and 80 guesses with the bonds half made, and refined the lowest, which it also tried at 24 other places. Another learned potential climbed from 32 copies of the lowest tops. DFT tried 2 of the lowest paths, and a lower one may exist. Moves between sites and conformers are taken to be faster than the step. One calculator jumped between all these structures, which is the likely cause of any warning on its trajectory's energy.", "known_errors": ["Against 15 barriers of small molecules on Ru, Rh, Ir and NiAl, derived from measurements (three are those of functionals that match molecular beams, one of them RPBE), the mean absolute error was 0.41 eV (46% of the mean size) in rev-vdW-DF2, 0.50 (55%) in r²SCAN+rVV10, 0.35 (39%) in optB88-vdW and 0.16 (18%) in RPBE. On average rev-vdW-DF2 put the 7 from the gas 0.56 eV (77%) too low, the 5 splittings on the surface 0.29 eV (31%) too low and the 3 recombinations 0.28 eV (22%) too high. In rev-vdW-DF2, 29 differences between them of over 0.2 eV (0.87 on average) were 58% off, and 86% had the right sign. So rev-vdW-DF2 missed our pass mark (0.2 eV and 25%, with differences under 50% off and 85% right in sign). RPBE met it. Trends between faces are barely tested. No measured case had a halogen, a precursor or a large ligand, or was on Mo or a silicide.", "In all 26 whole reactions that were checked against tabulated enthalpies (of metal halides, carbonyls and RuO₄), all four methods put the way from the gaseous precursor to the film too far uphill, by a mean 1.6 to 1.9 eV a molecule (47% to 57% of the mean size). Their spread doesn't show this error, and how it's shared among the steps is unknown.", "A random 162 steps were searched again on PET-MAD alone, about three times as hard and from another seed. In rev-vdW-DF2 its top was over 0.1 eV lower (about 14% of a typical barrier) in 24, and that much higher in 11. Only 10 of the lower ones were converged saddles that lead to the products, and those were at most 0.5 eV lower.", "As a test of the program alone, VASP made r²SCAN+rVV10 single points on the same structures for 1099 steps of smaller fragments without spin. Its barriers differed from our DFT code's by a mean 0.004 eV (0.6% of their mean size), and by at most 0.03."], "outcome": "On the lowest proposed path DFT couldn't converge this step's saddle, so the barrier is only an estimate, which may be too high or too low. The top is no stationary point: DFT relaxed it with its reacting coordinates held where PET-MAD's path was highest, and with springs on any other bond within the adsorbate that was about to part. ", "reaction_energy_eV": {"r²SCAN+rVV10": -0.05, "optB88-vdW": -0.2, "RPBE": -0.13, "signs": "agree"}, "in_rev-vdW-DF2": {"apart": {"MoCl5*": "Mo to 2 Mo and 2 Si; Cl to 1 Si (×4)", "SiI3*": "Si to 1 Si", "MoCl4*": "Mo to 1 Mo and 2 Si; Cl to 1 Si (×3)", "SiClI3*": "I to 1 Si (×3)"}, "at_the_top": {"bonds_to_the_slab_Å": {"Mo1–Si(s)": [2.51, 2.52], "Mo1–Mo(s)": [3.24], "Cl2–Si(s)": [2.5], "Cl4–Si(s)": [2.21], "Cl5–Si(s)": [2.43], "Cl6–Si(s)": [2.28], "Si8–Mo(s)": [2.57], "Si8–Si(s)": [2.88], "I9–Si(s)": [2.64]}, "own_bonds_Å": {"Mo1–Cl2": 2.53, "Mo1–Cl3": 2.38, "Mo1–Cl4": 2.56, "Mo1–Cl5": 2.56, "Mo1–Cl6": 2.49, "I7–Si8": 2.55, "Si8–I9": 2.72, "Si8–I10": 2.51}, "bader_charge_e": -1.93, "bader_charges_e": {"Mo1": 1.15, "Cl2": -0.58, "Cl3": -0.52, "Cl4": -0.65, "Cl5": -0.58, "Cl6": -0.58, "I7": -0.37, "Si8": 0.81, "I9": -0.28, "I10": -0.35}, "work_function_eV": {"clean": 4.59, "with_it": 5.35}, "d_band_centre_of_the_bonded_atoms_when_clean_eV": -0.28, "moment_of_the_cell_μB": 1.02, "largest_move_of_a_slab_atom_Å": 0.41, "wavenumbers_cm-1": "12 23 35 45 55 60 71 76 87 89 106 111 118 121 137 142 145 162 172 182 199 202 224 240 251 267 290 305 329 336", "structure_Å": "Mo1 0.00 0.00 1.74; Cl2 -1.32 2.14 1.99; Cl3 0.15 0.01 4.12; Cl4 1.98 1.59 2.09; Cl5 1.20 -2.22 2.18; Cl6 -2.31 -0.79 2.20; I7 2.17 -5.49 2.86; Si8 -0.05 -5.22 1.62; I9 -1.07 -7.52 2.65; I10 -1.65 -3.98 3.11; Mo(s) -0.05 1.32 -1.22; Si(s) 0.87 -0.94 -0.43; Si(s) -1.81 -0.32 0.03; Si(s) -2.31 2.15 -0.30; Si(s) 1.80 2.44 0.05; Si(s) 1.63 -3.42 0.11; Mo(s) -0.05 -5.10 -0.94; Si(s) -1.40 -7.28 0.04"}}, "notes": ["SiClI3* is taken as it lands from the gas, with no full bond from its Si to the slab. A form with one may be much lower, and may be the one in which it lands on another face.", "Whatever has over nine atoms other than H is in a wider cell than the rest. Each energy is taken against its own cell's clean slab.", "Past the top further bonds part, to give MoCl2* + SiClI2* + 2 Cl* + I*, so the path doesn't end at the equation's products, and any backward rate follows only from detailed balance."], "run_times": ["a search for a fragment's poses with the learned potential PET-MAD (118 atoms): 1,824 s on 16 vCPUs (AMD EPYC).", "a search for a step's saddles with the learned potential PET-MAD (122 atoms): 6,395 s on 16 vCPUs (AMD EPYC).", "rev-vdW-DF2 search for a saddle and its ends in our DFT code, with the learned potential PET-MAD choosing the steps, 2 runs (122 atoms): 2,030 to 10,619 s each on 16 vCPUs (AMD EPYC).", "rev-vdW-DF2 relaxation of a slab in our DFT code (112 atoms): 64 s on 16 vCPUs (AMD EPYC).", "rev-vdW-DF2 single point on a slab in our DFT code, with a search for lower electronic states, 3 runs (112 to 122 atoms): 43 to 294 s each on 16 vCPUs (AMD EPYC).", "r²SCAN+rVV10 single point on a slab in our DFT code, with a search for lower electronic states, 2 runs (112 to 122 atoms): 109 to 324 s each on 16 vCPUs (AMD EPYC).", "optB88-vdW single point on a slab in our DFT code, with a search for lower electronic states, 2 runs (112 to 122 atoms): 40 to 183 s each on 16 vCPUs (AMD EPYC).", "RPBE single point on a slab in our DFT code, with a search for lower electronic states, 2 runs (112 to 122 atoms): 31 to 131 s each on 16 vCPUs (AMD EPYC).", "searches for saddles and their ends with a learned potential, and not DFT (122 atoms): 20 s on one shared H100.", "rev-vdW-DF2 force constants of an adsorbate by finite differences in our DFT code, 2 runs (122 atoms): 1,219 to 1,528 s each on 16 vCPUs (AMD EPYC)."]}